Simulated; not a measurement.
{"formula": "SrNbNiAs2", "space_group": "I-4m2", "property": "magnetic moments under pressure", "method": {"name": "r²SCAN, from cells of slightly less and more volume with the shape and atoms relaxed, at 0 K", "program": "dft", "known_error": "In our tests of r²SCAN on three strongly magnetic metals, the net moment's fall with pressure was within 12% of the measured one in two of them, but three times too small in YFe₂, and in 29 crystals whose d ln m/d ln V was 1 or more, another meta-GGA found no magnetic order in half, and typically differed by a factor of two in the rest."}, "caution": "The crystal's structure or ground state is in some doubt; see the notes after the results.", "values": {"log_moment_slope_with_log_volume": 7.63, "hydrostatic_bulk_modulus_GPa": 72.8}, "structure": {"cell": {"a": 3.985, "c": 13.129}, "sites": [["Sr", "2a", 0, 0, 0], ["Nb", "2c", 0, 0.5, 0.25], ["Ni", "2d", 0, 0.5, 0.75], ["As", "4e", 0, 0, 0.3657]], "relaxed_in": "r²SCAN", "starting_structure": "a calculated one from the Alexandria database"}, "ground_state": {"method": "r²SCAN", "program": "dft", "energy_above_hull_meV_per_atom": 85, "magnetic_order": "ferromagnetic", "kind_of_order_is_decided_in_this_method": false}, "notes_on_the_results": {"notes": ["With 2% less and more volume (steps of 0.02 in ln V), and the shape and atoms relaxed, in the same magnetic order, the pressure changes by +1.53 and −1.38 GPa, which is a bulk modulus of 72.8 GPa. Each 1% of volume changes a by 0.27% and c by 0.46%.", "The integral of the spin density's size, which is 0.11 μB per atom, changes by −12.25% when squeezed and by +18.25% when stretched, so d ln m/d ln V is 7.63. The net moment changes by −0.058 and +0.086 μB per formula unit.", "The remaining notes are on the crystal's structure and ground state.", "The magnetic order is undecided, since the lowest states are too close to rank with confidence. DFT often gives a metal weak moments that the real one lacks, so this one's may not be real."]}, "run_times": {"this_property": ["r²SCAN relaxation in a fixed cell, 7 runs (5 atoms, 972 k-points, spin-polarised): from 10 s (2 steps) to 48 s (3 steps) on 16 vCPUs, summing to 2.8 min."]}}